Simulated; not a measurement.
{"formula": "BaSrO2", "space_group": "R-3m", "property": "shifts of the vibrations at Γ with pressure", "method": {"name": "harmonic modes at Γ, from force constants by perturbation theory in r²SCAN, in cells with 2% less and more volume, with the shape and atoms relaxed", "program": "The DFT code, with our own scripts for the modes and their slopes", "known_error": "In our tests on 14 insulators without moments, half of 62 measured slopes, all under 10 cm⁻¹ per GPa, were met within 0.4, and nine in ten within 1.1."}, "notes": ["A Grüneisen parameter is −d ln ν/d ln V, and a slope is that times the frequency over the bulk modulus, both at zero pressure and 0 K.", "In our tests, two codes' Grüneisen parameters differed by up to 0.15 for lines above 170 cm⁻¹, and mostly by up to 0.4 for those from 90 to 150, and none under 90 was compared. For a line near 90 cm⁻¹ that pressure softens fast, they were −5.9 and −4.4.", "Polar modes are taken at their transverse frequencies.", "The remaining notes are on the crystal's structure and ground state.", "The gap in r²SCAN is typically 20 to 30% too narrow, by our tests."], "caution": "The crystal's structure or ground state is in some doubt; see the notes after the results.", "values": {"highest_mode_slope_cm-1_per_GPa": 5.6, "highest_mode_gruneisen_parameter": 1.14, "least_gruneisen_parameter_of_modes_from_50_cm-1": 1.14, "modes": [{"frequency_cm-1": 77, "symmetry": "Eu", "allowed_in": "infrared", "gruneisen_parameter": 2.2, "slope_cm-1_per_GPa": 2.0, "kinetic_energy_and_motion": "Sr 50%, Ba 45%"}, {"frequency_cm-1": 157, "symmetry": "A2u", "allowed_in": "infrared", "gruneisen_parameter": 3.3, "slope_cm-1_per_GPa": 6.1, "kinetic_energy_and_motion": "O 80%, Ba 20%; stretches Ba–O"}, {"frequency_cm-1": 162, "symmetry": "Eu", "allowed_in": "infrared", "gruneisen_parameter": 3.6, "slope_cm-1_per_GPa": 7.1, "kinetic_energy_and_motion": "O 83%, Sr 16%; stretches Sr–O and Ba–O"}, {"frequency_cm-1": 200, "symmetry": "A2u", "allowed_in": "infrared", "gruneisen_parameter": 1.23, "slope_cm-1_per_GPa": 3.0, "kinetic_energy_and_motion": "Sr 66%, Ba 27%"}, {"frequency_cm-1": 243, "symmetry": "Eg", "allowed_in": "Raman", "gruneisen_parameter": 2.11, "slope_cm-1_per_GPa": 6.2, "kinetic_energy_and_motion": "O 100%; stretches Sr–O and Ba–O"}, {"frequency_cm-1": 411, "symmetry": "A1g", "allowed_in": "Raman", "gruneisen_parameter": 1.14, "slope_cm-1_per_GPa": 5.6, "kinetic_energy_and_motion": "O 100%; stretches Ba–O and Sr–O"}], "bulk_modulus_GPa": 83, "percent_change_of_axes_for_1_percent_of_volume": {"a": 0.35, "c": 0.31}}, "structure": {"cell": {"a": 3.775, "c": 18.621}, "sites": [["Ba", "3a", 0, 0, 0], ["Sr", "3b", 0, 0, 0.5], ["O", "6c", 0, 0, 0.2448]], "relaxed_in": "r²SCAN", "starting_structure": "a calculated one from the Materials Project"}, "ground_state": {"method": "r²SCAN", "program": "dft", "energy_above_hull_meV_per_atom": 23, "magnetic_order": "none"}, "notes_on_the_results": {"notes": ["A separate calculation of its harmonic spectrum, by frozen waves, found no imaginary mode at its own wavevectors.", "The remaining notes are on the crystal's structure and ground state.", "Learned potentials relaxed some other structures of this formula and put them higher, and DFT didn't calculate them, so one may still be lower."]}, "run_times": {"this_property": ["r²SCAN relaxation in a fixed cell, 5 runs (4 atoms, 500 k-points): from 5 s (1 step) to 10 s (3 steps) on 4 vCPUs (AMD EPYC), summing to 40 s.", "r²SCAN DFPT Γ-point phonons with their ground state, 3 runs (4 atoms, 108 k-points): 11 to 16 s each on 4 vCPUs (AMD EPYC), summing to 40 s.", "Together these used 5.3 vCPU-minutes."]}}